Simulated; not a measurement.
{"formula": "LaPdAuSn", "space_group": "P-6m2", "property": "Bader charges", "method": {"name": "r²SCAN, with Bader's analysis of the density", "program": "our DFT code", "known_error": "In our tests on over 100 crystals, our DFT code's and VASP's mean charges of an element differed by 0.01 e in the median, and by about 0.3 e at most, in perchlorates, where our DFT code's match a calculation with all the electrons."}, "notes": ["Sites are numbered by element in the order of the structure's list, and are given only where an element's atoms differ by 0.05 e or more.", "A Bader charge is not an oxidation state: in a salt it's usually smaller, and in an alloy it also counts how the atoms share the space.", "Our own script averages the atoms' charges, and gives any maximum of the density on a bond between two like atoms of a non-metal or metalloid to those atoms.", "Electrons between the atoms, as in an electride, count as an atom's unless the density has a maximum there.", "The values leave out spin–orbit coupling."], "structure": {"cell": {"a": 4.751, "c": 9.47}, "sites": [["La", "1a", 0, 0, 0], ["La", "1d", "1/3", "2/3", 0.5], ["Pd", "2g", 0, 0, 0.313], ["Au", "2h", "1/3", "2/3", 0.158], ["Sn", "2i", "2/3", "1/3", 0.282]], "relaxed_in": "r²SCAN", "starting_structure": "a calculated one from the Open Quantum Materials Database"}, "values": {"mean_charges_e": {"La": 1.62, "Pd": -0.75, "Au": -0.93, "Sn": 0.07}, "charges_of_unlike_sites_e": {"La1": 1.65, "La2": 1.58}, "mean_basin_volumes_Å3": {"La": 21.5, "Pd": 21.4, "Au": 25.2, "Sn": 24.4}}, "ground_state": {"method": "r²SCAN", "program": "our DFT code", "energy_above_hull_meV_per_atom": 57, "magnetic_order": "none"}, "run_times": {"this_property": ["Our DFT code, r²SCAN single point with Bader charges (8 atoms, 726 k-points): 44 s on 4 vCPUs (Intel Xeon)."]}}